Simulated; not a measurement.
{"formula": "Nb3MoGa", "space_group": "Imma", "property": "orbital make-up of the electronic states", "method": {"name": "r²SCAN, with Löwdin's projections of the states", "program": "our DFT code", "known_error": "In our tests on 61 crystals, our DFT code and VASP agreed within 0.05 eV on a centre and 1 point on a share nine times in ten, but another choice of orbitals often changes a share by 10 to 60% of itself, and typically moves a centre by 0.1 eV, or by 0.3 for an early metal's d and 0.7 for a metal's p."}, "notes": ["Our DFT code projects the states on free atoms' orbitals, made orthogonal by Löwdin's method, and our own script averages over energy, so counts and shares are approximate.", "A shell's centre is the mean energy of the middle 80% of its filled states, over all its element's atoms, and its marks are the means around their 10% and 90% points. Its count includes its share of the bonds, so a formally empty shell has one too.", "Energies are from the Fermi level, and states are counted down to −17 eV. A shell may have gaps between its marks, so its centre is a mean and needn't be a level. Weight in a distant band can pull a mark far out, and the centre too.", "Densities of states are of both spins, and are converged to about 5%, except beside narrow peaks and in dips. Those at the Fermi level are averaged over about 0.1 eV, so beside a steep edge they take in its tail.", "The rest of the states lies in shells that aren't named, such as most elements' outer s, or in no orbital, as between the atoms. Most metals' empty p shells aren't projected on, so their neighbours' counts and shares take in part of that weight."], "structure": {"cell": {"a": 4.731, "b": 15.029, "c": 9.483}, "sites": [["Nb", "8h", 0, 0.0507, 0.1276], ["Nb", "8h", 0, 0.1538, 0.8725], ["Nb", "8h", 0, 0.1546, 0.3776], ["Mo", "8h", 0, 0.0543, 0.6235], ["Ga", "4e", 0, 0.25, 0.1249], ["Ga", "4e", 0, 0.25, 0.6249]], "relaxed_in": "r²SCAN", "starting_structure": "a calculated one from the Alexandria database"}, "values": {"filled_shells": {"Nb 4d": {"electrons_per_atom": 4.2, "centre_eV": -2.19, "lower_mark_eV": -4.3, "upper_mark_eV": -0.6}, "Mo 4d": {"electrons_per_atom": 5.2, "centre_eV": -2.28, "lower_mark_eV": -3.8, "upper_mark_eV": -0.9}, "Ga 4s": {"electrons_per_atom": 1.0, "centre_eV": -7.26, "lower_mark_eV": -8.8, "upper_mark_eV": -3.5}, "Ga 4p": {"electrons_per_atom": 2.3, "centre_eV": -2.96, "lower_mark_eV": -5.7, "upper_mark_eV": -0.8}}, "states_at_the_fermi_level_per_eV_per_atom": 0.57, "mean_states_per_eV_per_atom_in_ranges_from_the_fermi_level": {"−1.5 to 0 eV": 0.85, "−0.3 to 0 eV": 0.51, "0 to 0.3 eV": 0.85, "0 to 1.5 eV": 0.71}, "shares_at_the_fermi_level_percent": {"Nb 4d": 66, "Mo 4d": 17, "Ga 4p": 8, "the rest": 9}, "states_at_the_fermi_level_per_eV_per_atom_of_its_element": {"Nb 4d": 0.63, "Mo 4d": 0.48, "Ga 4s": 0.014, "Ga 4p": 0.22}}, "ground_state": {"method": "r²SCAN", "program": "our DFT code", "energy_above_hull_meV_per_atom": 105, "magnetic_order": "none"}, "notes_on_the_results": {"notes": ["Within 1.5 eV of the Fermi level the density of states, per eV and atom and averaged over about 0.1 eV, is highest (1.42) at the lower end of that range. Within 1.5 eV of the Fermi level it is lowest (0.46) at +1.00 eV."]}, "run_times": {"this_property": ["Our DFT code, r²SCAN single point with density of states (20 atoms, 9×9×9 k-mesh, 16×16×16 k-mesh for the density of states): 21 min on 16 vCPUs (Intel Xeon)."]}}